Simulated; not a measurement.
{"formula": "SrPt5", "space_group": "P6/mmm", "property": "orbital make-up of the electronic states", "method": {"name": "r²SCAN, with Löwdin's projections of the states", "program": "our DFT code", "known_error": "In our tests on 61 crystals, our DFT code and VASP agreed within 0.05 eV on a centre and 1 point on a share nine times in ten, but another choice of orbitals often changes a share by 10 to 60% of itself, and typically moves a centre by 0.1 eV, or by 0.3 for an early metal's d and 0.7 for a metal's p."}, "notes": ["Our DFT code projects the states on free atoms' orbitals, made orthogonal by Löwdin's method, and our own script averages over energy, so counts and shares are approximate.", "A shell's centre is the mean energy of the middle 80% of its filled states, over all its element's atoms, and its marks are the means around their 10% and 90% points. Its count includes its share of the bonds, so a formally empty shell has one too.", "Energies are from the Fermi level, and states are counted down to −12 eV. A shell may have gaps between its marks, so its centre is a mean and needn't be a level. Weight in a distant band can pull a mark far out, and the centre too.", "Densities of states are of both spins, and are converged to about 5%, except beside narrow peaks and in dips. Those at the Fermi level are averaged over about 0.1 eV, so beside a steep edge they take in its tail.", "The rest of the states lies in shells that aren't named, such as most elements' outer s, or in no orbital, as between the atoms. Most metals' empty p shells aren't projected on, so their neighbours' counts and shares take in part of that weight.", "The empty d shell of Sr is projected on for the shares, and not for the counts.", "The d shell of Sr is wide enough to take in part of the neighbours' states, so its weight at the Fermi level can be too high.", "These states are calculated without spin–orbit coupling, which would split Pt 5d."], "values": {"filled_shells": {"Pt 5d": {"electrons_per_atom": 9.0, "centre_eV": -3.15, "lower_mark_eV": -5.6, "upper_mark_eV": -0.9}}, "states_at_the_fermi_level_per_eV_per_atom": 0.5, "mean_states_per_eV_per_atom_in_ranges_from_the_fermi_level": {"−1.5 to 0 eV": 1.18, "−0.3 to 0 eV": 0.53, "0 to 0.3 eV": 0.65, "0 to 1.5 eV": 0.44}, "shares_at_the_fermi_level_percent": {"Pt 5d": 84, "Sr 4d": 3, "the rest": 13}, "states_at_the_fermi_level_per_eV_per_atom_of_its_element": {"Sr 4d": 0.091, "Pt 5d": 0.51}}, "structure": {"cell": {"a": 5.453, "c": 4.354}, "sites": [["Sr", "1a", 0, 0, 0], ["Pt", "2c", "1/3", "2/3", 0], ["Pt", "3g", 0.5, 0, 0.5]], "relaxed_in": "r²SCAN", "starting_structure": "a measured one from the Crystallography Open Database"}, "ground_state": {"method": "r²SCAN", "program": "our DFT code", "energy_above_hull_meV_per_atom": 0, "magnetic_order": "none"}, "notes_on_the_results": {"notes": ["Within 1.5 eV of the Fermi level the density of states, per eV and atom and averaged over about 0.1 eV, is highest (1.93) at −1.30 eV. Within 1.5 eV of the Fermi level it is lowest (0.19) at +1.15 eV."]}, "run_times": {"this_property": ["Our DFT code, r²SCAN single point with density of states, 2 runs (6 atoms, 8×8×8 k-mesh, 2,940-point k-mesh for the density of states): 14 s each on 4 vCPUs (AMD EPYC).", "Of these, the runs added for the analysis of the shells used 56 vCPU-seconds.", "Of these, the runs added for the analysis of the Fermi level used 56 vCPU-seconds."]}}